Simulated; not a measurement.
{"formula": "RbCrSnS4", "space_group": "Pm", "property": "orbital make-up of the electronic states", "method": {"name": "r²SCAN+rVV10, with Löwdin's projections of the states", "program": "our DFT code", "known_error": "In our tests on 61 crystals, our DFT code and VASP agreed within 0.05 eV on a centre and 1 point on a share nine times in ten, but another choice of orbitals often changes a share by 10 to 60% of itself, and typically moves a centre by 0.1 eV, or by 0.3 for an early metal's d and 0.7 for a metal's p."}, "notes": ["Our DFT code projects the states on free atoms' orbitals, made orthogonal by Löwdin's method, and our own script averages over energy, so counts and shares are approximate.", "A shell's centre is the mean energy of the middle 80% of its filled states, over all its element's atoms, and its marks are the means around their 10% and 90% points. Its count includes its share of the bonds, so a formally empty shell has one too.", "Energies are from the valence-band top, and states are counted down to −17 eV. A shell may have gaps between its marks, so its centre is a mean and needn't be a level. Weight in a distant band can pull a mark far out, and the centre too.", "The shares of the highest filled and the lowest empty state are means over any states that are degenerate with them. Those within 0.3 eV can differ, since a flatter band nearby can outweigh that state.", "The rest of the states lies in shells that aren't named, such as most elements' outer s, or in no orbital, as between the atoms. Most metals' empty p shells aren't projected on, so their neighbours' counts and shares take in part of that weight.", "These states are calculated without spin–orbit coupling, which would split Rb 4p and Sn 5p.", "The remaining notes are on the crystal's structure and ground state.", "Without a U, the gap in r²SCAN+rVV10 of a compound with moments on an open d shell can be several times too narrow.", "r²SCAN+rVV10 can choose the wrong magnetic order, or give one to a crystal that really has none."], "structure": {"cell": {"a": 6.194, "b": 3.654, "c": 8.118, "beta": 105.44}, "sites": [["Rb", "1a", 0, 0, 0], ["Cr", "1a", 0.1372, 0, 0.5061], ["Sn", "1b", 0.6375, 0.5, 0.5032], ["S", "1a", 0.521, 0, 0.6849], ["S", "1a", 0.754, 0, 0.3231], ["S", "1b", 0.0449, 0.5, 0.6749], ["S", "1b", 0.2303, 0.5, 0.3363]], "relaxed_in": "r²SCAN+rVV10", "starting_structure": "a calculated one, made by putting other elements into a structure from the Materials Project or the Crystallography Open Database and relaxing it with the learned potential PET-OMat"}, "values": {"filled_shells": {"Rb 4p": {"electrons_per_atom": 6.0, "centre_eV": -10.54, "lower_mark_eV": -11.0, "upper_mark_eV": -10.4}, "Cr 3d": {"electrons_per_atom": 4.6, "centre_eV": -1.68, "lower_mark_eV": -4.7, "upper_mark_eV": -0.4}, "Sn 5s": {"electrons_per_atom": 1.2, "centre_eV": -7.71, "lower_mark_eV": -13.5, "upper_mark_eV": -4.4}, "Sn 5p": {"electrons_per_atom": 2.0, "centre_eV": null, "lower_mark_eV": null, "upper_mark_eV": -1.9}, "S 3p": {"electrons_per_atom": 4.7, "centre_eV": -2.14, "lower_mark_eV": -4.6, "upper_mark_eV": -0.5}}, "shares_within_0.3_eV_of_the_valence_band_top_percent": {"S 3p": 75, "Cr 3d": 22, "Sn 5p": 1, "the rest": 3}, "shares_within_0.3_eV_of_the_conduction_band_bottom_percent": {"S 3p": 39, "Sn 5s": 31, "Cr 3d": 21, "Sn 5p": 2, "the rest": 8}, "shares_of_the_highest_filled_state_percent": {"S 3p": 75, "Cr 3d": 23, "Sn 5p": 1, "the rest": 2}, "shares_of_the_lowest_empty_state_percent": {"S 3p": 40, "Sn 5s": 30, "Cr 3d": 20, "Sn 5p": 1, "the rest": 9}}, "ground_state": {"method": "r²SCAN+rVV10", "program": "our DFT code", "energy_above_hull_meV_per_atom": 0, "magnetic_order": "antiferromagnetic"}, "notes_on_the_results": {"notes": ["Part of Sn 5p lies far down, among the s bands, which pull its lower mark down to −12.6 eV, and can pull its centre too, which comes out at −6.05 eV, so neither is given as a value.", "The highest energy at which Rb 4p holds most of the states is −10.25 eV, and the next band begins 3.00 eV above that."]}, "run_times": {"this_property": ["Our DFT code, r²SCAN+rVV10 single point with density of states (28 atoms, 63 k-points, 300-point k-mesh for the density of states, spin-polarised): 3.0 min on 16 vCPUs (AMD EPYC)."]}}